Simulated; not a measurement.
{"series": "V on Ga in β-Ga₂O₃", "what_changes": "the dopant's concentration, and with it the shape of its ordered array", "about": "These values are gathered from the members' own records, and the series may have further members that aren't given here. A pair of members is compared in the methods that have both. The methods disagree on it if two put it in opposite orders, each by more than any stated margin, and it's otherwise too close to tell if one is within that margin. Signs are counted likewise. A percentage is null where the mean size is within the margin. Agreement between methods doesn't show that they're right.", "quantities": [{"quantity": "free electrons for each dopant, with holes negative", "methods_and_checks": ["Plane-wave PAW calculations in VASP 6.6.1 (our patched build) of ordered supercells with the undoped lattice, on r²SCAN's structures (with rVV10 in a layered host), with no spin–orbit coupling. Our own script unfolds their bands onto the host's."], "members": [{"member": "1.67% of the Ga sites (6.3×10²⁰ cm⁻³)", "note": "It takes the site Ga 4i, beside 6 O. In r²SCAN, TASK and LAK it has a moment. In r²SCAN, TASK and LAK other states lie between the host's edges, so the cell's own gap is narrower.", "r²SCAN": 0.0, "TASK": 0.0, "LAK": 0.0}, {"member": "4.17% of the Ga sites (1.6×10²¹ cm⁻³)", "note": "It takes the site Ga 4i, beside 6 O. In HSE06, r²SCAN, TASK and LAK it has a moment. In HSE06, r²SCAN, TASK and LAK other states lie between the host's edges, so the cell's own gap is narrower.", "HSE06": 0.0, "r²SCAN": 0.0, "TASK": 0.0, "LAK": 0.0}, {"member": "8.33% of the Ga sites (3.2×10²¹ cm⁻³)", "note": "It takes the site Ga 4i, beside 6 O. In HSE06, r²SCAN, TASK and LAK it has a moment. In HSE06, r²SCAN, TASK and LAK other states lie between the host's edges, so the cell's own gap is narrower.", "HSE06": 0.0, "r²SCAN": 0.0, "TASK": 0.0, "LAK": 0.0}], "agreement": {"margin": 0.15, "all methods": {"on_each_member's_sign": {"agree": 0, "disagree": 0, "too_close_to_tell": 3}, "on_each_pair's_order": {"agree": 0, "disagree": 0, "too_close_to_tell": 3}}, "TASK against r²SCAN": {"on_each_member's_sign": {"agree": 0, "disagree": 0, "too_close_to_tell": 3}, "on_each_pair's_order": {"agree": 0, "disagree": 0, "too_close_to_tell": 3}, "mean_difference": 0.0, "mean_absolute_difference_as_percent_of_the_mean_size": null, "mean_absolute_difference_in_changes_between_members_as_percent_of_their_mean_size": null}, "LAK against r²SCAN": {"on_each_member's_sign": {"agree": 0, "disagree": 0, "too_close_to_tell": 3}, "on_each_pair's_order": {"agree": 0, "disagree": 0, "too_close_to_tell": 3}, "mean_difference": 0.0, "mean_absolute_difference_as_percent_of_the_mean_size": null, "mean_absolute_difference_in_changes_between_members_as_percent_of_their_mean_size": null}, "HSE06 against r²SCAN": {"on_each_member's_sign": {"agree": 0, "disagree": 0, "too_close_to_tell": 2}, "on_each_pair's_order": {"agree": 0, "disagree": 0, "too_close_to_tell": 1}, "mean_difference": 0.0, "mean_absolute_difference_as_percent_of_the_mean_size": null, "mean_absolute_difference_in_changes_between_members_as_percent_of_their_mean_size": null}}}, {"quantity": "the gap between the cell's own filled and empty bands, at the undoped lattice, in eV", "methods_and_checks": ["Plane-wave PAW calculations in VASP 6.6.1 (our patched build) of ordered supercells with the undoped lattice, on r²SCAN's structures (with rVV10 in a layered host), with no spin–orbit coupling. Our own script unfolds their bands onto the host's. It's over the k-points that were run, and counts the dopant's own bands. It's negative where they overlap, and isn't given where the carriers are clearly free or a band is partly filled. "], "members": [{"member": "1.67% of the Ga sites (6.3×10²⁰ cm⁻³)", "note": "It takes the site Ga 4i, beside 6 O. In r²SCAN, TASK and LAK it has a moment. In r²SCAN, TASK and LAK other states lie between the host's edges, so the cell's own gap is narrower.", "r²SCAN": 0.732, "TASK": 0.82, "LAK": 1.058}, {"member": "4.17% of the Ga sites (1.6×10²¹ cm⁻³)", "note": "It takes the site Ga 4i, beside 6 O. In HSE06, r²SCAN, TASK and LAK it has a moment. In HSE06, r²SCAN, TASK and LAK other states lie between the host's edges, so the cell's own gap is narrower.", "HSE06": 2.586, "r²SCAN": 0.76, "TASK": 0.797, "LAK": 1.088}, {"member": "8.33% of the Ga sites (3.2×10²¹ cm⁻³)", "note": "It takes the site Ga 4i, beside 6 O. In HSE06, r²SCAN, TASK and LAK it has a moment. In HSE06, r²SCAN, TASK and LAK other states lie between the host's edges, so the cell's own gap is narrower.", "HSE06": 2.664, "r²SCAN": 0.839, "TASK": 0.722, "LAK": 1.164}], "agreement": {"margin": 0.01, "all methods": {"on_each_member's_sign": {"agree": 3, "disagree": 0}, "on_each_pair's_order": {"agree": 0, "disagree": 3}}, "TASK against r²SCAN": {"on_each_member's_sign": {"agree": 3, "disagree": 0}, "on_each_pair's_order": {"agree": 0, "disagree": 3}, "mean_difference": 0.00267, "mean_absolute_difference_as_percent_of_the_mean_size": 10.4, "mean_absolute_difference_in_changes_between_members_as_percent_of_their_mean_size": 191.6}, "LAK against r²SCAN": {"on_each_member's_sign": {"agree": 3, "disagree": 0}, "on_each_pair's_order": {"agree": 3, "disagree": 0}, "mean_difference": 0.326, "mean_absolute_difference_as_percent_of_the_mean_size": 42.0, "mean_absolute_difference_in_changes_between_members_as_percent_of_their_mean_size": 2.8}, "HSE06 against r²SCAN": {"on_each_member's_sign": {"agree": 2, "disagree": 0}, "on_each_pair's_order": {"agree": 1, "disagree": 0}, "mean_difference": 1.83, "mean_absolute_difference_as_percent_of_the_mean_size": 228.3, "mean_absolute_difference_in_changes_between_members_as_percent_of_their_mean_size": 1.3}}}, {"quantity": "the change in the gap between the host's band edges, at the undoped lattice, in eV", "methods_and_checks": ["Plane-wave PAW calculations in VASP 6.6.1 (our patched build) of ordered supercells with the undoped lattice, on r²SCAN's structures (with rVV10 in a layered host), with no spin–orbit coupling. Our own script unfolds their bands onto the host's. None of these functionals has the carriers' dynamical screening, which narrows a real doped crystal's gap, and only the hybrid has part of their exchange. The gap's narrowing by carriers missed our check: for Si in β-Ga₂O₃ and Zn in GaAs, HSE06 gave only about 12% of that inferred from measurements, and the meta-GGAs about 5%. For 11 isovalent dopants in tetrahedral hosts and In₂O₃, HSE06's change of gap, with the lattice free, always had the measured sign, and a median error of 0.02 eV, or 18% (15 to 34% in the meta-GGAs). It missed our check on the differences between one host's dopants. The array's shape matters. For 147 dopants in two shapes of cell, scaled to one concentration, r²SCAN's change of gap differed by a median of 0.012 eV (28% of it), and for one in ten by over 0.04 eV, or more than its own size. The edges are the host's own, at a point 0.70 Å⁻¹ from Γ and at Γ, and each is the mean of any states that the dopant splits, at one k-point of the cell. Its own states, a split-off one or another valley may lie further into the gap."], "members": [{"member": "1.67% of the Ga sites (6.3×10²⁰ cm⁻³)", "note": "It takes the site Ga 4i, beside 6 O. In r²SCAN, TASK and LAK it has a moment. In r²SCAN, TASK and LAK other states lie between the host's edges, so the cell's own gap is narrower.", "r²SCAN": 0.052, "TASK": 0.051, "LAK": 0.051}, {"member": "4.17% of the Ga sites (1.6×10²¹ cm⁻³)", "note": "It takes the site Ga 4i, beside 6 O. In HSE06, r²SCAN, TASK and LAK it has a moment. In HSE06, r²SCAN, TASK and LAK other states lie between the host's edges, so the cell's own gap is narrower.", "HSE06": 0.124, "r²SCAN": 0.13, "TASK": 0.131, "LAK": 0.127}, {"member": "8.33% of the Ga sites (3.2×10²¹ cm⁻³)", "note": "It takes the site Ga 4i, beside 6 O. In HSE06, r²SCAN, TASK and LAK it has a moment. In HSE06, r²SCAN, TASK and LAK other states lie between the host's edges, so the cell's own gap is narrower.", "HSE06": 0.248, "r²SCAN": 0.258, "TASK": 0.261, "LAK": 0.25}], "agreement": {"margin": 0.01, "all methods": {"on_each_member's_sign": {"agree": 3, "disagree": 0}, "on_each_pair's_order": {"agree": 3, "disagree": 0}}, "TASK against r²SCAN": {"on_each_member's_sign": {"agree": 3, "disagree": 0}, "on_each_pair's_order": {"agree": 3, "disagree": 0}, "mean_difference": 0.001, "mean_absolute_difference_as_percent_of_the_mean_size": 1.1, "mean_absolute_difference_in_changes_between_members_as_percent_of_their_mean_size": 1.9}, "LAK against r²SCAN": {"on_each_member's_sign": {"agree": 3, "disagree": 0}, "on_each_pair's_order": {"agree": 3, "disagree": 0}, "mean_difference": -0.004, "mean_absolute_difference_as_percent_of_the_mean_size": 2.7, "mean_absolute_difference_in_changes_between_members_as_percent_of_their_mean_size": 3.4}, "HSE06 against r²SCAN": {"on_each_member's_sign": {"agree": 2, "disagree": 0}, "on_each_pair's_order": {"agree": 1, "disagree": 0}, "mean_difference": -0.008, "mean_absolute_difference_as_percent_of_the_mean_size": 4.1, "mean_absolute_difference_in_changes_between_members_as_percent_of_their_mean_size": 3.1}}}, {"quantity": "the change in the gap once the lattice is free, in eV", "methods_and_checks": ["Plane-wave PAW calculations in VASP 6.6.1 (our patched build) of ordered supercells with the undoped lattice, on r²SCAN's structures (with rVV10 in a layered host), with no spin–orbit coupling. Our own script unfolds their bands onto the host's. None of these functionals has the carriers' dynamical screening, which narrows a real doped crystal's gap, and only the hybrid has part of their exchange. The gap's narrowing by carriers missed our check: for Si in β-Ga₂O₃ and Zn in GaAs, HSE06 gave only about 12% of that inferred from measurements, and the meta-GGAs about 5%. For 11 isovalent dopants in tetrahedral hosts and In₂O₃, HSE06's change of gap, with the lattice free, always had the measured sign, and a median error of 0.02 eV, or 18% (15 to 34% in the meta-GGAs). It missed our check on the differences between one host's dopants. The array's shape matters. For 147 dopants in two shapes of cell, scaled to one concentration, r²SCAN's change of gap differed by a median of 0.012 eV (28% of it), and for one in ten by over 0.04 eV, or more than its own size. The edges are the host's own, at a point 0.70 Å⁻¹ from Γ and at Γ, and each is the mean of any states that the dopant splits, at one k-point of the cell. Its own states, a split-off one or another valley may lie further into the gap. To that is added the undoped host's change of gap, in r²SCAN, under the strain that would free the doped cell."], "members": [{"member": "1.67% of the Ga sites (6.3×10²⁰ cm⁻³)", "note": "It takes the site Ga 4i, beside 6 O. In r²SCAN, TASK and LAK it has a moment. In r²SCAN, TASK and LAK other states lie between the host's edges, so the cell's own gap is narrower.", "r²SCAN": 0.043, "TASK": 0.043, "LAK": 0.042}, {"member": "4.17% of the Ga sites (1.6×10²¹ cm⁻³)", "note": "It takes the site Ga 4i, beside 6 O. In HSE06, r²SCAN, TASK and LAK it has a moment. In HSE06, r²SCAN, TASK and LAK other states lie between the host's edges, so the cell's own gap is narrower.", "HSE06": 0.103, "r²SCAN": 0.109, "TASK": 0.11, "LAK": 0.106}, {"member": "8.33% of the Ga sites (3.2×10²¹ cm⁻³)", "note": "It takes the site Ga 4i, beside 6 O. In HSE06, r²SCAN, TASK and LAK it has a moment. In HSE06, r²SCAN, TASK and LAK other states lie between the host's edges, so the cell's own gap is narrower.", "HSE06": 0.206, "r²SCAN": 0.216, "TASK": 0.219, "LAK": 0.208}], "agreement": {"margin": 0.01, "all methods": {"on_each_member's_sign": {"agree": 3, "disagree": 0}, "on_each_pair's_order": {"agree": 3, "disagree": 0}}, "TASK against r²SCAN": {"on_each_member's_sign": {"agree": 3, "disagree": 0}, "on_each_pair's_order": {"agree": 3, "disagree": 0}, "mean_difference": 0.00133, "mean_absolute_difference_as_percent_of_the_mean_size": 1.1, "mean_absolute_difference_in_changes_between_members_as_percent_of_their_mean_size": 1.7}, "LAK against r²SCAN": {"on_each_member's_sign": {"agree": 3, "disagree": 0}, "on_each_pair's_order": {"agree": 3, "disagree": 0}, "mean_difference": -0.004, "mean_absolute_difference_as_percent_of_the_mean_size": 3.3, "mean_absolute_difference_in_changes_between_members_as_percent_of_their_mean_size": 4.0}, "HSE06 against r²SCAN": {"on_each_member's_sign": {"agree": 2, "disagree": 0}, "on_each_pair's_order": {"agree": 1, "disagree": 0}, "mean_difference": -0.008, "mean_absolute_difference_as_percent_of_the_mean_size": 4.9, "mean_absolute_difference_in_changes_between_members_as_percent_of_their_mean_size": 3.7}}}, {"quantity": "the lattice's mean linear strain over the dopants' density, in Å³", "methods_and_checks": ["r²SCAN in VASP 6.6.1 (our patched build): the stress of an ordered supercell, relaxed at the undoped lattice, over the host's stiffness. Against measured lattices, for 17 dopants in Si, Ge, diamond, GaAs, GaSb and two oxides, the median error in the strain over the dopants' density was 0.25 Å³, or 9%, with every sign right, which passed our check. In those oxides, Nb's in SrTiO₃ was 1% too large, and Sn's in In₂O₃ 37% too small. It has no layered host."], "members": [{"member": "1.67% of the Ga sites (6.3×10²⁰ cm⁻³)", "note": "It takes the site Ga 4i, beside 6 O. In r²SCAN, TASK and LAK it has a moment. In r²SCAN, TASK and LAK other states lie between the host's edges, so the cell's own gap is narrower.", "r²SCAN": 0.57}, {"member": "4.17% of the Ga sites (1.6×10²¹ cm⁻³)", "note": "It takes the site Ga 4i, beside 6 O. In HSE06, r²SCAN, TASK and LAK it has a moment. In HSE06, r²SCAN, TASK and LAK other states lie between the host's edges, so the cell's own gap is narrower.", "r²SCAN": 0.57}, {"member": "8.33% of the Ga sites (3.2×10²¹ cm⁻³)", "note": "It takes the site Ga 4i, beside 6 O. In HSE06, r²SCAN, TASK and LAK it has a moment. In HSE06, r²SCAN, TASK and LAK other states lie between the host's edges, so the cell's own gap is narrower.", "r²SCAN": 0.57}]}]}